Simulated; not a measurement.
{"formula": "HfZr6Zn", "space_group": "Pm-3", "property": "electric field gradients and quadrupole couplings", "method": {"name": "r²SCAN", "program": "dft", "known_error": "In our tests on 74 crystals, 83 quadrupole couplings of various elements lay typically 10% from the measured ones, and within 25% four times in five, though small ones can be far off."}, "notes": ["The gradients are for atoms at rest. Vzz is the tensor's principal value of largest size. A coupling is the size of eQVzz/h, for the isotope's tabulated quadrupole moment Q (Stone, IAEA, INDC(NDS)-0833, 2021).", "Spin–orbit coupling is left out, which can move the gradients at and beside Hf. In our tests it moved some heavy elements' by next to nothing, and Bi's in Bi₂Se₃ by over half."], "values": {"sites": {"Hf": {"Vzz_1e21_V_per_m2": 0.0}, "Zr": {"Vzz_1e21_V_per_m2": 14.4, "asymmetry": 0.13, "Vzz_axis": "along ⟨100⟩ (towards a neighbouring Zr)", "isotope": "91Zr", "quadrupole_coupling_size_MHz": 61.4, "highest_NQR_line_MHz": 18.4}, "Zn": {"Vzz_1e21_V_per_m2": 0.0}}}, "structure": {"cell": {"a": 5.594}, "sites": [["Hf", "1a", 0, 0, 0], ["Zr", "6f", 0.2551, 0, 0.5], ["Zn", "1b", 0.5, 0.5, 0.5]], "relaxed_in": "r²SCAN", "starting_structure": "a calculated one from the Alexandria database"}, "ground_state": {"method": "r²SCAN", "program": "dft", "energy_above_hull_meV_per_atom": 117, "magnetic_order": "none"}, "notes_on_the_results": {"notes": ["Among the atoms of Zr, Vzz lies along 3 different directions."]}, "run_times": {"this_property": ["r²SCAN single point with electric field gradients (8 atoms, 2,662 k-points): 16 s on 16 vCPUs (Intel Xeon).", "r²SCAN single point with electric field gradients (8 atoms, 1,024 k-points): 24 s on 4 vCPUs (Intel Xeon).", "Together these used 5.9 vCPU-minutes."]}}